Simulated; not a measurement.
{"formula": "Fr2Np2O7", "space_group": "C2/m", "property": "electric field gradients and quadrupole couplings", "method": {"name": "r²SCAN+U (U = 1 eV on Np)", "program": "dft", "known_error": "In our tests on 74 crystals, none a known magnet or with a U, 83 quadrupole couplings lay typically 10% from the measured ones, but small ones can be far off, and in four salts with nearly degenerate d orbitals Fe's Mössbauer splittings were mostly 1.6 to 3 times too large."}, "notes": ["The gradients are for atoms at rest. Vzz is the tensor's principal value of largest size. A coupling is the size of eQVzz/h, for the isotope's tabulated quadrupole moment Q (Stone, IAEA, INDC(NDS)-0833, 2021). A site's number counts its element's sites in the structure's order.", "Spin–orbit coupling is left out, which can move the gradients at and beside Np. In our tests it moved some heavy elements' by next to nothing, and Bi's in Bi₂Se₃ by over half.", "We haven't compared a gradient at Fr with measurement, so the known error doesn't cover it.", "The gradients are those of the magnetic state, whose order, uneven filling of the orbitals or slight distortion can give a site a gradient or an asymmetry that the structure's symmetry forbids. Where it makes a site's atoms differ, the largest is given. An NQR line leaves out the hyperfine field of that order, which would split it.", "The remaining notes are on the crystal's structure and ground state.", "Nearly all the compounds of Fr from which the hull is built are copies of like elements' compounds, so a missing competing phase is likelier than usual.", "The ground state's moments on neptunium are the spins alone, without the orbital moments that spin–orbit coupling brings. The real moments on neptunium, and their order, may be quite different, or they may vanish.", "With spin–orbit coupling a gap in r²SCAN+U is usually too narrow, so it needn't be nearer the real one than the gap without.", "r²SCAN+U can choose the wrong magnetic order, or give one to a crystal that really has none."], "caution": "The crystal's structure or ground state is in some doubt; see the notes after the results.", "values": {"sites": {"Fr": {"Vzz_1e21_V_per_m2": 5.43, "asymmetry": 0.56}, "Np": {"Vzz_1e21_V_per_m2": null}, "O1": {"Vzz_1e21_V_per_m2": -4.88, "asymmetry": 0.12, "Vzz_axis": "at 89° to its shortest bond (to Np)", "isotope": "17O", "quadrupole_coupling_size_MHz": 3.02, "highest_NQR_line_MHz": 0.903}, "O2": {"Vzz_1e21_V_per_m2": 3.56, "asymmetry": 0.17, "Vzz_axis": "towards a neighbouring Np", "isotope": "17O", "quadrupole_coupling_size_MHz": 2.21, "highest_NQR_line_MHz": 0.658}, "O3": {"Vzz_1e21_V_per_m2": 3.67, "asymmetry": 0.18, "Vzz_axis": "towards a neighbouring Np", "isotope": "17O", "quadrupole_coupling_size_MHz": 2.27, "highest_NQR_line_MHz": 0.677}, "O4": {"Vzz_1e21_V_per_m2": -6.42, "asymmetry": 0.24, "Vzz_axis": "at 89° to its shortest bond (to Np)", "isotope": "17O", "quadrupole_coupling_size_MHz": 3.98, "highest_NQR_line_MHz": 1.18}}}, "structure": {"cell": {"a": 14.343, "b": 4.397, "c": 7.664, "beta": 113.74}, "sites": [["Fr", "4i", 0.4005, 0, 0.6032], ["Np", "4i", 0.1492, 0, 0.991], ["O", "2a", 0, 0, 0], ["O", "4i", 0.093, 0, 0.7311], ["O", "4i", 0.2044, 0, 0.2507], ["O", "4i", 0.3109, 0, 0.0027]], "relaxed_in": "r²SCAN+U (U = 1 eV on Np)", "starting_structure": "a guess, made by putting other elements into another crystal's structure, with its cell estimated from like compounds, by learned potentials and a fit to DFT's volumes"}, "ground_state": {"method": "r²SCAN+U", "program": "dft", "energy_above_hull_meV_per_atom": 0, "magnetic_order": "antiferromagnetic"}, "notes_on_the_results": {"notes": ["In 10²¹ V/m², Vzz comes out as +72.1 (asymmetry 0.31) at Np. That isn't given as a value, since the f shell may be partly filled, and this calculation can't be relied on for which of its orbitals are filled.", "By Löwdin's projections, O1's p orbital along the axis of Vzz holds 1.71 electrons, and the two across it 1.56 each on average; O3's p orbital along the axis of Vzz holds 1.49 electrons, and the two across it 1.59 each on average; O4's p orbital along the axis of Vzz holds 1.73 electrons, and the two across it 1.54 each on average. These counts move charge from anions to cations, so they compare only between sites with like neighbours, and to about 0.03 electron. In our tests an imbalance of under 0.2 electron followed the gradient poorly.", "The remaining notes are on the crystal's structure and ground state.", "The electrons with a U may settle in several states, and this is the lowest that a search found in this cell."]}, "run_times": {"this_property": ["r²SCAN+U single point with electric field gradients (11 atoms, 200 k-points, spin-polarised): 88 s on 16 vCPUs (Intel Xeon).", "r²SCAN+U single point (11 atoms, 200 k-points, spin-polarised): 75 s on 16 vCPUs (Intel Xeon).", "Together these used 43 vCPU-minutes."]}}